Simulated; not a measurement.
{"material": "amorphous SiO₂/largely crystalline HfO₂ with an oxide layer of Hg, at 10.9×10¹⁴ cations/cm²", "family": "thinner and thicker dipole layers between amorphous silica and largely crystalline hafnia", "design": {"dopant": "Hg", "codopant": null, "share": 50, "cations": 12}, "added_cations_1e14_per_cm2": {"Hg": 10.88}, "method": "Learned potentials made this structure. NEP89 quenched the two films, and PET-MAD relaxed them, and then, with every mass set to 25 u, melted the middle of the stack at 5000 K, held it at 3200 K for 4.5 ps, cooled it to 1400 K in 9 ps and then to 100 K, and relaxed it. r²SCAN at 500 eV (PAW, Γ point, dipole correction) then relaxed it for up to 12 steps, towards 0.12 eV/Å. Atoms tagged 0 stayed where the potentials put them, and those tagged 2 moved as one body. The undoped stacks' and crystalline oxides' values were calculated beforehand in the DFT code, with the same PAW files. A threshold shift is the vacuum step of a blank, which is the same stack with a layer of HfO₂, less this stack's. The blank's layer has as many cations as this one. What HSE06 adds to the blank is taken from a blank with eight. No cell was tested for whether bonds still join the silica to the hafnia.", "check_against_measurements": "At this dose the method failed its check. With La, Al and Y, mean shifts from the blank were 0.37 V off, where predicting no shift gives 0.29, though the three came out in the measured order. From the stack with no layer, which wasn't the check's zero, they were 0.20 V off. The measured values were interpolated or scaled from other doses, and the other elements and quantities are unchecked at this one. No measured shift was compared for Hg.", "limits": "There is no silicon channel, gate metal or fixed charge, and the layer was put at the interface by hand. The potentials have no explicit long-range electrostatics. PET-MAD's energies favour large dipoles more than r²SCAN's do, so it probably exaggerates differences between layers. The slab's free faces can set its gap. The melt's height is fixed by an assumed volume for each oxide, which the added thickness mostly repeats.", "note": "This is one small glass. Its step scatters from glass to glass by 0.6 to 1.2 V, depending on the layer, so only the mean of many is a prediction. A state's shares are as the DFT code divides it among the atoms, and another division would give other shares.", "zero_of_the_shifts": "The blank only adds HfO₂ to HfO₂, which should shift nothing, yet its vacuum step lies 0.41 ± 0.05 V from that of the stack with no layer, for an unknown cause. So the zero of these shifts is unsure by about that much, and those from the blank were mostly more negative than the measured ones.", "r2SCAN": {"vacuum_step_hafnia_less_silica_eV": -0.463, "slab_gap_eV": 1.593, "highest_filled_state_shares": {"Si": 0.0, "O": 0.95, "Hf": 0.05, "Hg": 0.0}, "lowest_empty_state_shares": {"Si": 0.01, "O": 0.54, "Hf": 0.02, "Hg": 0.43}, "threshold_shift_V": -1.224, "largest_force_left_eV_per_angstrom": 0.071, "dopants": {"Hg": {"effective_coordination_number": 2.37, "oxygen_bond_angstrom": 2.07, "share_of_its_oxygens_on_Si": 0.24, "share_of_its_oxygens_on_Hf": 0.47}}, "Si_O_Si_bridges": 46, "oxygens_on_one_Si": 4, "O_O_bonds": 0}, "structure_from_the_learned_potentials": {"cell_angstrom": [10.5, 10.5, 30.0], "elements": "Si O Si O O O O O O Si O O O O Si Si O Si O Si O O O O Si O Si Si O O Si O O Si Si Si O O O Si O Si O O O Si Si Si Si O O O O O O O O O O O Si Si O O Si O O Si O O O O Hf O O O O O O O O O O O Hf Hf Hf O Hf O O O O O Hf Hf O O Hf O Hf O O O Hf O O O O Hf Hf O O Hf O O O O Hf Hf O O Hf Hf O O Hf O O Hf O O O Hf Hf O O O Hf O Hf O Hf O Hg Hg Hg Hg O Hg Hg O O O O O O O O Hg Hg Hg O O Hg Hg Hg O", "tags": "111010101100101011100001100001100000100110101101111001101110001000011100111121222112111212221112212122221211222122212111211211122111122112212222111111111111111111111111", "positions_angstrom": [[4.65, 9.558, 11.531], [10.211, 1.061, 10.081], [2.604, 7.921, 13.109], [9.895, 1.526, 6.05], [6.215, 2.861, 12.184], [2.95, 8.216, 5.327], [4.072, 8.39, 12.522], [3.954, 6.67, 8.752], [8.937, 2.481, 12.025], [9.882, 1.147, 11.683], [7.539, 0.433, 5.281], [5.524, 9.154, 5.252], [1.613, 7.481, 11.837], [8.316, 4.594, 7.693], [7.654, 9.503, 11.38], [4.426, 3.384, 8.575], [3.436, 2.579, 12.461], [7.227, 4.566, 8.866], [2.019, 2.189, 10.309], [0.412, 2.685, 6.592], [1.203, 8.597, 7.239], [1.874, 0.763, 8.217], [1.94, 2.366, 6.176], [7.378, 6.005, 9.653], [8.174, 6.315, 11.043], [10.326, 4.081, 6.028], [7.068, 9.426, 5.723], [8.041, 10.284, 8.322], [0.317, 2.795, 8.221], [4.959, 8.924, 10.061], [2.453, 1.495, 11.719], [9.375, 7.399, 7.273], [2.1, 6.208, 6.822], [9.219, 7.242, 5.655], [4.06, 9.236, 5.982], [2.875, 1.327, 7.027], [0.92, 1.182, 12.355], [3.12, 4.274, 8.247], [8.546, 5.795, 5.33], [7.636, 3.418, 11.593], [6.187, 9.929, 12.026], [1.636, 7.568, 6.049], [7.787, 7.858, 11.52], [5.764, 4.244, 8.222], [7.598, 3.429, 9.972], [4.696, 3.401, 11.75], [8.265, 1.59, 6.158], [3.949, 8.279, 8.974], [1.367, 7.52, 10.221], [4.573, 3.067, 10.158], [7.647, 10.02, 9.846], [0.289, 7.352, 5.122], [3.415, 0.221, 5.983], [9.783, 6.131, 11.043], [2.504, 8.562, 9.661], [9.588, 9.929, 7.986], [6.142, 7.295, 15.087], [3.483, 0.212, 11.532], [8.933, 10.328, 12.071], [7.849, 1.303, 7.737], [10.303, 8.498, 8.036], [2.657, 5.803, 8.296], [1.572, 6.085, 9.472], [7.112, 9.356, 7.355], [8.732, 4.411, 6.149], [4.313, 8.902, 7.533], [8.168, 8.371, 5.121], [0.947, 1.679, 9.206], [1.947, 9.224, 13.841], [0.004, 8.178, 9.616], [4.19, 2.051, 7.673], [7.878, 3.098, 5.656], [4.193, 9.809, 19.745], [7.634, 3.184, 20.815], [0.68, 5.894, 21.192], [5.941, 5.823, 19.253], [0.697, 4.208, 24.878], [4.241, 3.189, 20.92], [4.198, 4.209, 24.878], [0.698, 9.458, 24.878], [9.45, 1.799, 22.869], [4.183, 0.659, 21.27], [2.412, 5.92, 19.26], [7.698, 9.457, 24.878], [7.612, 9.906, 19.472], [4.092, 4.65, 19.42], [5.951, 7.234, 20.721], [4.2, 9.457, 24.878], [2.429, 7.272, 20.738], [5.949, 9.775, 23.058], [5.947, 1.802, 22.869], [9.45, 9.774, 23.058], [7.715, 5.883, 21.153], [9.462, 5.913, 19.22], [0.712, 4.595, 19.467], [2.448, 8.307, 24.449], [4.195, 7.017, 24.816], [7.427, 10.047, 17.31], [9.449, 3.058, 24.451], [5.837, 8.645, 19.166], [4.199, 5.642, 23.348], [7.701, 4.208, 24.879], [7.701, 7.016, 24.819], [4.2, 1.768, 24.825], [9.438, 7.247, 20.737], [2.448, 4.526, 23.06], [4.216, 8.402, 21.147], [0.86, 4.582, 17.344], [9.45, 4.522, 23.056], [5.949, 3.057, 24.452], [9.45, 8.306, 24.45], [7.663, 0.653, 21.181], [0.699, 7.016, 24.822], [4.2, 0.395, 23.353], [2.443, 7.053, 22.865], [4.181, 5.893, 21.158], [0.7, 1.767, 24.824], [4.016, 4.691, 17.255], [7.779, 4.658, 19.346], [0.762, 9.896, 19.426], [2.45, 1.805, 22.87], [5.86, 0.635, 19.326], [9.438, 2.031, 20.692], [2.449, 3.059, 24.453], [0.727, 0.653, 21.156], [2.564, 8.679, 19.215], [2.436, 2.054, 20.742], [5.95, 4.525, 23.06], [5.95, 7.05, 22.866], [5.936, 2.064, 20.761], [8.989, 7.755, 15.138], [2.438, 3.397, 19.204], [10.38, 1.311, 15.277], [7.7, 0.392, 23.351], [0.698, 5.644, 23.349], [5.855, 3.288, 18.882], [9.465, 3.391, 19.113], [7.699, 1.766, 24.82], [0.7, 0.394, 23.352], [7.697, 8.415, 20.893], [7.701, 5.641, 23.349], [9.452, 7.05, 22.867], [5.949, 8.307, 24.448], [2.45, 9.778, 23.061], [5.71, 9.206, 15.87], [9.22, 7.988, 17.13], [2.379, 5.537, 15.94], [0.49, 2.825, 16.421], [9.393, 8.598, 19.047], [9.157, 5.112, 15.951], [5.315, 6.174, 13.517], [2.839, 6.686, 14.115], [0.304, 5.019, 14.727], [7.651, 4.905, 17.252], [0.655, 8.416, 20.858], [4.475, 0.507, 16.125], [0.757, 9.817, 17.336], [2.534, 0.659, 19.262], [7.722, 5.027, 12.058], [10.392, 5.521, 12.859], [8.892, 0.512, 16.332], [5.661, 5.832, 16.624], [0.673, 3.163, 20.967], [9.422, 0.588, 19.274], [0.151, 8.63, 14.48], [2.504, 10.435, 16.573], [5.207, 2.026, 17.371], [4.59, 4.972, 12.057]]}, "structure_after_r2SCAN": {"cell_angstrom": [10.5, 10.5, 30.0], "elements": "Si O Si O O O O O O Si O O O O Si Si O Si O Si O O O O Si O Si Si O O Si O O Si Si Si O O O Si O Si O O O Si Si Si Si O O O O O O O O O O O Si Si O O Si O O Si O O O O Hf O O O O O O O O O O O Hf Hf Hf O Hf O O O O O Hf Hf O O Hf O Hf O O O Hf O O O O Hf Hf O O Hf O O O O Hf Hf O O Hf Hf O O Hf O O Hf O O O Hf Hf O O O Hf O Hf O Hf O Hg Hg Hg Hg O Hg Hg O O O O O O O O Hg Hg Hg O O Hg Hg Hg O", "tags": "111010101100101011100001100001100000100110101101111001101110001000011100111121222112111212221112212122221211222122212111211211122111122112212222111111111111111111111111", "positions_angstrom": [[4.628, 9.52, 11.553], [10.212, 1.064, 10.097], [2.558, 7.831, 13.073], [9.895, 1.526, 6.05], [6.205, 2.857, 12.18], [2.95, 8.216, 5.327], [4.044, 8.345, 12.539], [3.954, 6.67, 8.752], [8.919, 2.48, 12.012], [9.87, 1.14, 11.703], [7.539, 0.433, 5.281], [5.524, 9.154, 5.252], [1.626, 7.35, 11.78], [8.316, 4.594, 7.693], [7.626, 9.501, 11.369], [4.426, 3.384, 8.575], [3.443, 2.548, 12.454], [7.22, 4.567, 8.855], [2.023, 2.174, 10.311], [0.412, 2.685, 6.592], [1.203, 8.597, 7.239], [1.874, 0.763, 8.217], [1.94, 2.366, 6.176], [7.302, 6.009, 9.631], [8.122, 6.323, 11.0], [10.326, 4.081, 6.028], [7.068, 9.426, 5.723], [8.041, 10.284, 8.322], [0.317, 2.795, 8.221], [4.942, 8.902, 10.079], [2.448, 1.468, 11.717], [9.375, 7.399, 7.273], [2.1, 6.208, 6.822], [9.219, 7.242, 5.655], [4.06, 9.236, 5.982], [2.875, 1.327, 7.027], [0.918, 1.186, 12.356], [3.12, 4.274, 8.247], [8.546, 5.795, 5.33], [7.621, 3.413, 11.572], [6.164, 9.903, 12.042], [1.636, 7.568, 6.049], [7.755, 7.862, 11.477], [5.764, 4.244, 8.222], [7.594, 3.426, 9.956], [4.686, 3.347, 11.703], [8.265, 1.59, 6.158], [3.946, 8.276, 8.97], [1.359, 7.5, 10.187], [4.585, 2.974, 10.128], [7.618, 10.036, 9.841], [0.289, 7.352, 5.122], [3.415, 0.221, 5.983], [9.722, 6.134, 10.927], [2.496, 8.549, 9.647], [9.588, 9.929, 7.986], [6.043, 7.001, 15.065], [3.467, 0.178, 11.542], [8.912, 10.317, 12.051], [7.849, 1.303, 7.737], [10.303, 8.498, 8.036], [2.657, 5.803, 8.296], [1.539, 6.071, 9.431], [7.112, 9.356, 7.355], [8.732, 4.411, 6.149], [4.313, 8.902, 7.533], [8.168, 8.371, 5.121], [0.942, 1.675, 9.21], [1.794, 9.139, 13.675], [0.004, 8.195, 9.615], [4.19, 2.051, 7.673], [7.878, 3.098, 5.656], [3.794, 9.194, 19.258], [7.255, 2.568, 20.343], [0.294, 5.284, 20.702], [5.565, 5.236, 18.78], [0.298, 3.583, 24.389], [3.872, 2.569, 20.448], [3.8, 3.583, 24.389], [0.3, 8.832, 24.39], [9.052, 1.174, 22.38], [3.787, 0.039, 20.778], [2.034, 5.322, 18.774], [7.3, 8.831, 24.389], [7.215, 9.308, 18.986], [3.707, 4.039, 18.986], [5.563, 6.638, 20.248], [3.801, 8.831, 24.389], [2.027, 6.667, 20.256], [5.551, 9.149, 22.57], [5.548, 1.176, 22.38], [9.051, 9.148, 22.569], [7.326, 5.267, 20.658], [9.079, 5.293, 18.729], [0.324, 3.974, 19.026], [2.049, 7.681, 23.96], [3.797, 6.391, 24.327], [7.097, 9.551, 16.86], [9.051, 2.432, 23.962], [5.44, 8.031, 18.655], [3.8, 5.016, 22.859], [7.302, 3.582, 24.39], [7.302, 6.39, 24.33], [3.802, 1.142, 24.336], [9.035, 6.627, 20.242], [2.05, 3.901, 22.571], [3.82, 7.788, 20.651], [0.559, 3.99, 16.931], [9.051, 3.896, 22.567], [5.55, 2.431, 23.963], [9.051, 7.681, 23.961], [7.264, 0.036, 20.685], [0.3, 6.39, 24.334], [3.802, -0.231, 22.864], [2.044, 6.427, 22.376], [3.79, 5.282, 20.675], [0.301, 1.141, 24.335], [3.715, 4.154, 16.823], [7.399, 4.033, 18.877], [0.356, 9.291, 18.95], [2.052, 1.179, 22.382], [5.448, 0.032, 18.826], [9.05, 1.416, 20.218], [2.05, 2.433, 23.964], [0.343, 0.029, 20.66], [2.155, 8.067, 18.725], [2.057, 1.431, 20.268], [5.552, 3.899, 22.572], [5.551, 6.424, 22.378], [5.555, 1.438, 20.289], [8.786, 7.419, 14.528], [2.069, 2.788, 18.745], [9.974, 0.846, 14.766], [7.302, -0.234, 22.862], [0.3, 5.018, 22.86], [5.514, 2.711, 18.432], [9.09, 2.769, 18.628], [7.3, 1.14, 24.332], [0.302, -0.231, 22.863], [7.308, 7.806, 20.393], [7.302, 5.016, 22.86], [9.054, 6.424, 22.378], [5.55, 7.682, 23.96], [2.051, 9.153, 22.572], [5.234, 8.848, 15.523], [8.845, 7.496, 16.55], [2.034, 5.198, 15.724], [0.192, 2.299, 15.922], [8.981, 7.97, 18.51], [8.859, 4.62, 15.613], [5.278, 6.002, 13.432], [2.776, 6.642, 14.13], [0.092, 4.636, 14.478], [7.263, 4.279, 16.757], [0.237, 7.803, 20.353], [4.084, 0.102, 15.608], [0.375, 9.325, 16.838], [2.141, 0.05, 18.773], [7.688, 5.026, 12.021], [10.314, 5.395, 12.694], [8.531, 0.049, 15.898], [5.255, 5.469, 16.36], [0.285, 2.54, 20.501], [9.034, -0.026, 18.799], [-0.065, 8.462, 14.106], [2.138, 10.016, 16.163], [4.863, 1.536, 16.893], [4.546, 4.935, 11.903]]}, "run_times": ["melt and quench of 2 cells with the learned potential PET-MAD, 64 runs (168 atoms): 2,185 to 7,542 s each on 4 vCPUs (AMD EPYC, Intel Xeon).", "r²SCAN relaxation, 117 runs (168 atoms): 182 to 1,627 s each on 16 vCPUs (AMD EPYC, Intel Xeon).", "HSE06 single point, 3 runs (168 atoms): 560 to 1,955 s each on 16 vCPUs (AMD EPYC, Intel Xeon)."]}